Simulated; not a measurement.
{"title": "A matched pair for the selective deposition of Mo: MoO₂Cl₂, with CF₃COOH as the inhibitor, on Mo(110) and on Si₃N₄", "precursor": "MoO₂Cl₂ [dichlorodioxomolybdenum]", "inhibitor": "CF₃COOH [trifluoroacetic acid]", "co-reactant": "H₂ [hydrogen]", "series": ["Selective deposition: MoO₂Cl₂ [dichlorodioxomolybdenum], after each inhibitor, on two surfaces. The first is bare Mo(110), and the second is amorphous Si₃N₄ with 4.3 NH₂ and 4.3 NH per nm²"], "method": "Plane-wave PAW DFT, on periodic slabs. Learned potentials quenched any glass and proposed the poses and paths, and r²SCAN+rVV10 refined the lowest, so it gives the structures, bond lengths and charges. The other functionals' energies are single points on those structures, with hybrids only where the slab has a gap. A lower pose or path may exist, and only a few sorts of first reaction were searched. On a layer those were up to three sorts at what is left of the surface, and one attack on the inhibitor.", "known_errors": "Such calculations failed our test of whether they predict a measured selectivity. A kinetic rule, which we fixed beforehand, turned their energies into a call of growth on one surface, on the other, or with no selectivity. It was right for 22 of 50 published cases (44%), where always saying “no selectivity” is right for 25. Of the 25 selective cases it got 6 and had 3 backwards, and it called 9 of the other 25 selective. Where all the functionals agreed it was right for 19 of 38. On 24 further cases it got 11, as does that same guess. This tests the slabs, the energies and that rule together, and says nothing of any one energy's accuracy. The simpler comparisons of rates that are given here weren't tested themselves, and neither they nor the methods' agreement should be read as a forecast of whether or where a film grows. Each surface is one small, ideal patch, which is taken to stay as it is. A rate is that of the most reactive site that was found, however scarce, so a face with few such sites can seem as reactive as one with many. Steps, grain boundaries, dirt, later reactions, the precursor's decomposition in the gas and the growth of nuclei are left out, so a ratio of first steps' rates isn't a film's selectivity. This method's transition states missed our check against measurements: r²SCAN+rVV10 put 18 of 19, mostly of small molecules on silicon and metals, lower against the gas than experiments do, and was off by 0.38 eV on average (76% of their mean size, or 3.7 decades in a rate at 250 °C), and rev-vdW-DF2 by 0.30 eV (59%). A second check judged r²SCAN+rVV10's mean errors by pass marks that we fixed beforehand. Its measurements are mostly of small molecules, and its desorptions mostly of weakly bound ones, near 200 K. The 55 free-energy barriers to desorption from metals were 22% off, mostly too high, which passes, but is no better than guessing one value for all (rev-vdW-DF2 was 30% off, mostly too low, and misses). Without Au and Ag r²SCAN+rVV10's error is 32%, which would miss. The 31 on bare oxides and graphite were 18% off, which passes (rev-vdW-DF2 was 29% off, and misses). The 20 prefactors of desorption were 1.5 decades off, mostly too high, which only just passes, but is no better than guessing one value for all. The 16 free-energy barriers to a first reaction on metals were 26% off, mostly too low, which misses (rev-vdW-DF2 was 26% off, mostly too low, and misses). The 14 free-energy barriers to a layer's decomposition on metals were 51% off, mostly too high, which misses, and is no better than guessing one value for all (rev-vdW-DF2 was 50% off, and misses). The worst was four times too high, in a perfect layer that left its fragments no free site, and 3 more layers gave no value. The 10 chances that a precursor reacts at a collision were 4.2 decades off, too high in 8, which misses, and is no better than guessing one value for all (rev-vdW-DF2 was 4.0 decades off, too high in 8, and misses). About half of those references are our estimates from the dose that saturates a face, whereas the calculation is for its best site. The 12 chances that H₂ or CH₄ reacts at a collision with a metal were 1.6 decades off, too high in 12, which passes (rev-vdW-DF2 was 1.0 decades off, too high in 10, and passes). The 43 full layers' densities were 27% off, which misses. On metals the outcome was right for 42 of 43 molecules that react on heating, and 18 of 27 that leave whole, which misses. Another 5 of its slowest cases hadn't ended. No rate was checked for a precursor of Mo, Ru or Hf, on a native oxide, or for any precursor on a layer. The Si₃N₄ slab isn't in its lowest form. The values here count from the slab as it was prepared, unless they say otherwise.", "definitions": "Energies are electronic ones, in eV, with no zero-point term. A binding energy, a top and a reaction energy count from the surface and the molecule apart, and are negative where they lie lower. A reaction's top is its highest saddle, or what stands in for one, and its products may lie higher still. Its barrier is that top above the whole molecule's bound state, as it's given. No barrier was searched between that state and the gas or a path's start, so the desorption barrier is taken as the binding's size. A reaction's values are those of the site where its path was followed, and its product may lie lower at another. A table of the fastest reaction's rates takes each method's own fastest at each temperature. But on a layer each reaction's way in from the gas was followed too, and gives the top where it's the harder step. A layer's loss counts from the intact layer, with any co-reactant apart. It's that of one of the better-held molecules, so a weaker one may go sooner, and the last ones later. A method that has no value for it is given r²SCAN+rVV10's in the fates. Those and the uptakes are a freshly dosed layer's, before any co-reactant. A star marks what is bound to the surface, and ·H a molecule or ligand that has taken up a hydrogen.", "rates": {"about": "Rates are by transition-state theory, from each named method's energies on r²SCAN+rVV10's structures, with a value for each temperature. The spread is the range of the methods' logarithms. rev-vdW-DF2 and optB88-vdW are close kin, so their agreement shows little. Gases are ideal, with their translation, rigid rotation, symmetry number and spin. Calculated vibrations are r²SCAN+rVV10's harmonic ones, of the whole molecule and of the surface's light atoms that it engages. A small imaginary one counts as real, and any under 50 cm⁻¹ is raised to that. Vibrations from the clean face are r²SCAN+rVV10's harmonic ones for the same sort of state without the inhibitor, so they leave out any entropy that crowding takes. Estimated vibrations come from a rule of ours, which turns a gas's rigid motions into soft vibrations and is fitted to calculated ones, so their prefactors are only typical ones. On 919 calculated states, most of them outside that fit, it misses the free energy's thermal part by 12% on average (about 13-fold in a rate at 280 °C), and by far more with bulky ligands, so it's shifted to match a like calculated state where there is one. Every site is taken to cover 0.2 nm², to match the calculated one, to ignore its neighbours and to trap each molecule that strikes it while it's empty. Desorption follows from that by detailed balance. “At once” marks a constant over kT/h, about 10¹³ s⁻¹, where this theory fails and no spread is given. A reaction's rate is how fast an unreacted site is converted for good, if that were its only reaction. A product can fall back until its by-product leaves, or until a further step uses it up, which is assumed to take a second. Only the time that a site spends unreacted is counted, so a rate can exceed that step's. A reaction with no barrier, whose product lies below the bound molecule, is taken straight from the gas, with no wait as that molecule, so its rate is an upper limit. A layer's group that leaves as a molecule counts as lost only once it's in the gas. An H atom that splits off an arriving molecule on a metal is assumed not to return. The rate includes the wait for a molecule, so it can't exceed the collisions, and methods that all reach that limit may still differ on the barrier. Tunnelling, other conformers and a weakly bound molecule's free gliding are left out, so the spread isn't the whole error. These are single steps on an ideal face, and not rates of growth.", "celsius": [250, 400, 550], "pressures_Pa": {"precursor": 10, "inhibitor": 100, "co-reactant": 100}}, "surfaces": {"Mo(110)": {"is": "bare Mo(110)", "work_function_eV": {"r²SCAN+rVV10": 4.74}}, "Si₃N₄": {"is": "amorphous Si₃N₄ with 4.3 NH₂ and 4.3 NH per nm²", "note": "This is one patch of 1.2 nm² of one glass, whose sites differ from each other and from other patches'. Its top has tetrahedra that share an edge, which may be unusually reactive.", "slab's_band_edges_from_the_vacuum_eV": {"r²SCAN+rVV10": {"highest_filled": -4.53, "lowest_empty": -0.76}, "HSE06-D3(BJ)": {"highest_filled": -5.15, "lowest_empty": -0.75}}}}, "precursor_on_the_clean_surfaces": {"Mo(110)": {"cell": "1.12 nm², 64 atoms before the gas, 3×3 k-points and 540 eV", "doubts": ["Some of these results are doubtful; see the notes after them."], "whole_molecule": {"held_by": "4 bonds between its Mo and the face's Mo, 4 bonds between its O and the face's Mo and 5 bonds between its Cl and the face's Mo", "shortest_distances_Å": {"its Mo to the face's Mo": 2.39, "its O to the face's Mo": 1.91, "its Cl to the face's Mo": 2.51}, "its_most_stretched_bond": "Mo–Cl, by 27%", "bader_charge_of_the_bound_molecule_e": -2.42, "binding_energy_eV": {"r²SCAN+rVV10": -5.06, "rev-vdW-DF2": -4.54, "optB88-vdW": -4.52, "spread": "0.54 eV (11%)"}, "vibrations": "calculated", "desorption": {"log10_prefactor_per_second_at_400_C": 17.6, "log10_rate_constant_per_second": {"r²SCAN+rVV10": [-30.1, -19.5, -12.7], "rev-vdW-DF2": [-25.1, -15.5, -9.5], "optB88-vdW": [-24.9, -15.4, -9.4], "spread": [5.2, 4.1, 3.3]}}}, "fastest_reaction_by_r²SCAN+rVV10_at_400_C": {"equation": "MoO₂Cl₂ → MoO₂Cl* + Cl*", "doubts": ["Some of these results are doubtful; see the notes after them."], "sort": "scission of its Mo–Cl bond", "bader_charge_of_the_gas's_atoms_at_its_end_e": -2.71, "reaction_energy_eV": {"r²SCAN+rVV10": -5.98, "rev-vdW-DF2": -5.35, "optB88-vdW": -5.3, "spread": "0.68 eV (11%)"}, "vibrations": "calculated", "notes_on_the_results": {"doubts": ["No barrier was found on the path to its product, so its rate is an upper limit.", "Its reaction energy is that of a lower form of the product, to which no way was calculated."]}}, "log10_rate_of_the_fastest_reaction_per_site_per_second": {"r²SCAN+rVV10": [4.2, 4.2, 4.1], "rev-vdW-DF2": [4.2, 4.2, 4.1], "optB88-vdW": [4.2, 4.2, 4.1], "spread": [0.0, 0.0, 0.0]}, "other_reactions": [{"equation": "MoO₂Cl₂ → MoOCl* + O* + Cl*, in which further bonds part too", "doubts": ["Some of these results are doubtful; see the notes after them."], "r²SCAN+rVV10": {"top_eV": -5.16, "reaction_energy_eV": -6.15}, "notes_on_the_results": {"doubts": ["Another proposed path, which might be lower, came to nothing in DFT.", "One of its bonds parts where no saddle was located, so its saddle is that of another stage.", "Bonds other than its own changed too, and the energies include that."]}}], "notes_on_the_results": {"doubts": ["The bound molecule has a bond far longer than in the gas (Mo–Cl, by 27%), so it's only loosely called whole.", "The single point of the bound molecule has a force of 0.18 eV/Å, where the run that made its structure had 0.02. That run had no spin, and the single point has moments."]}}, "Si₃N₄": "It isn't given here."}, "inhibitor_on_the_clean_surfaces": {"Mo(110)": {"cell": "1.12 nm², 64 atoms before the gas, 3×3 k-points and 570 eV", "whole_molecule": {"held_by": "1 bond between its C and the face's Mo and 3 bonds between its O and the face's Mo", "shortest_distances_Å": {"its C to the face's Mo": 2.21, "its O to the face's Mo": 2.15}, "its_most_stretched_bond": "C–O, by 18%", "bader_charge_of_the_bound_molecule_e": -1.16, "binding_energy_eV": {"r²SCAN+rVV10": -2.39, "rev-vdW-DF2": -2.1, "optB88-vdW": -2.17, "spread": "0.29 eV (12%)"}, "vibrations": "calculated", "desorption": {"log10_prefactor_per_second_at_400_C": 18.2, "log10_rate_constant_per_second": {"r²SCAN+rVV10": [-4.1, 0.9, 4.0], "rev-vdW-DF2": [-1.3, 3.1, 5.8], "optB88-vdW": [-2.0, 2.5, 5.3], "spread": [2.8, 2.2, 1.8]}}}, "fastest_reaction_by_r²SCAN+rVV10_at_400_C": {"equation": "CF₃COOH → C₂OF₃* + O* + H*, in which further bonds part too", "doubts": ["Some of these results are doubtful; see the notes after them."], "sort": "scission of its O–H bond", "lengths_at_its_top_Å": {"O–H, parting": 1.26}, "bader_charge_of_the_gas's_atoms_at_its_end_e": -2.99, "barrier_eV": {"r²SCAN+rVV10": 0.65, "rev-vdW-DF2": 0.62, "optB88-vdW": 0.67, "spread": "0.05 eV (8%)"}, "top_eV": {"r²SCAN+rVV10": -1.74, "rev-vdW-DF2": -1.48, "optB88-vdW": -1.5, "spread": "0.26 eV (15%)"}, "vibrations": "calculated", "log10_prefactor_per_second_at_400_C": 13.2, "notes_on_the_results": {"doubts": ["Bonds other than its own changed too, and the energies include that.", "Its reaction energy is that of a lower form of the product, to which no way was calculated."]}}, "log10_rate_of_the_fastest_reaction_per_site_per_second": {"r²SCAN+rVV10": [5.3, 5.3, 5.2], "rev-vdW-DF2": [5.3, 5.3, 5.2], "optB88-vdW": [5.3, 5.3, 5.2], "spread": [0.0, 0.0, 0.0]}}, "Si₃N₄": {"cell": "1.16 nm², 105 atoms before the gas, 1×1 k-points and 570 eV", "whole_molecule": {"held_by": "1 hydrogen bond between its H and the face's N and 2 hydrogen bonds between its O and the face's H", "shortest_distances_Å": {"its H to the face's N": 1.73, "its O to the face's H": 2.28}, "its_most_stretched_bond": "O–H, by 6%", "bader_charge_of_the_bound_molecule_e": -0.11, "binding_energy_eV": {"r²SCAN+rVV10": -0.96, "rev-vdW-DF2": -0.85, "optB88-vdW": -0.99, "HSE06-D3(BJ)": -0.92, "ωB97M-V": -0.92, "spread": "0.14 eV (15%)"}, "vibrations": "calculated", "desorption": {"log10_prefactor_per_second_at_400_C": 17.2, "log10_rate_constant_per_second": {"r²SCAN+rVV10": [8.8, 10.7, 11.9], "rev-vdW-DF2": [9.8, 11.5, 12.5], "optB88-vdW": [8.6, 10.5, 11.7], "HSE06-D3(BJ)": [9.2, 11.0, 12.1], "ωB97M-V": [9.2, 11.0, 12.1], "spread": [1.2, 1.0, 0.8]}}}, "fastest_reaction_by_r²SCAN+rVV10_at_400_C": {"equation": "NH₂* + CF₃COOH → O₂CCF₃* + NH₃", "sort": "condensation of its O–H with the face's N–H group", "lengths_at_its_top_Å": {"O–H, parting": 2.55, "H–N, forming": 1.01, "Si–O, forming": 1.73}, "barrier_eV": {"r²SCAN+rVV10": 0.6, "rev-vdW-DF2": 0.57, "optB88-vdW": 0.54, "HSE06-D3(BJ)": 0.64, "ωB97M-V": 0.53, "spread": "0.11 eV (18%)"}, "top_eV": {"r²SCAN+rVV10": -0.36, "rev-vdW-DF2": -0.29, "optB88-vdW": -0.45, "HSE06-D3(BJ)": -0.28, "ωB97M-V": -0.39, "spread": "0.17 eV (47%)"}, "desorption_barrier_of_the_by_product_eV": {"r²SCAN+rVV10": 0.5, "rev-vdW-DF2": 0.47, "optB88-vdW": 0.53, "HSE06-D3(BJ)": 0.51, "ωB97M-V": 0.49, "spread": "0.06 eV (12%)"}, "vibrations": "calculated", "log10_prefactor_per_second_at_400_C": 12.6}, "log10_rate_of_the_fastest_reaction_per_site_per_second": {"r²SCAN+rVV10": [2.9, 2.3, 2.0], "rev-vdW-DF2": [2.2, 1.8, 1.5], "optB88-vdW": [3.7, 3.0, 2.5], "HSE06-D3(BJ)": [2.1, 1.7, 1.5], "ωB97M-V": [3.2, 2.5, 2.2], "spread": [1.6, 1.3, 1.0]}, "other_reactions": [{"equation": "CF₃COOH → C₂O₂F₃* + H*", "notes_on_the_results": {"doubts": ["No barrier was found.", "At 400 °C its product mostly falls back."]}}, {"equation": "CF₃COOH → O₂CCF₃* + H*, opening one of the face's Si–N bonds", "r²SCAN+rVV10": {"top_eV": -0.96}, "notes_on_the_results": {"doubts": ["At 400 °C its product mostly falls back."]}}]}}, "inhibitor_layers": {"Mo(110)": {"form": "a layer of C₂OF₃ and O from CF₃COOH, held by C–Mo and O–Mo bonds (CF₃COOH → C₂OF₃* + O* + ½ H₂)", "doubts": ["Some of these results are doubtful; see the notes after them."], "molecules_in_the_cell": 6, "molecules_per_nm2": 3.9, "height_Å": 3.8, "bonds_to_the_face_of_its_largest_fragment": {"O–Mo": {"for_each_molecule": 2.5, "mean_Å": 2.18}, "C–Mo": {"for_each_molecule": 2.8, "mean_Å": 2.26}}, "share_of_the_face_hidden_from_above": 0.93, "widest_opening_from_above_Å": 1.3, "widest_opening_with_one_missing_Å": 2.9, "energy_of_adding_the_first_eV": {"r²SCAN+rVV10": -4.49, "rev-vdW-DF2": -4.17, "optB88-vdW": -4.26, "spread": "0.32 eV (7%)"}, "loss_by_heat": {"equation": "C₂F₃O* → CF₃* + CO*", "doubts": ["An acid's layer on a metal may also decompose by C–O or C–F scission, which wasn't searched, and so may go far sooner than this.", "Some of these results are doubtful; see the notes after them."], "top_eV": {"r²SCAN+rVV10": 1.89, "rev-vdW-DF2": 1.8, "optB88-vdW": 1.79, "spread": "0.10 eV (5%)"}, "reaction_energy_eV": {"r²SCAN+rVV10": 1.37, "rev-vdW-DF2": 1.37, "optB88-vdW": 1.33, "spread": "0.04 eV (3%)"}, "vibrations": "calculated and estimated", "log10_rate_of_crossing_its_top_per_molecule_per_second": {"r²SCAN+rVV10": [-4.8, -0.8, 1.7], "rev-vdW-DF2": [-4.0, -0.2, 2.2], "optB88-vdW": [-3.9, -0.1, 2.3], "spread": [0.9, 0.7, 0.6]}, "notes_on_the_results": {"doubts": ["By r²SCAN+rVV10 at 400 °C its product mostly falls back, so its rate of crossing is an upper limit on its decomposing by this path.", "In C₂F₃O* → CF₃* + CO* nothing was followed to the gas. Its products lie where the path ended, which may be far above their lowest places. So the molecule may decompose nearly as fast as it crosses that top."]}}, "notes_on_the_results": {"doubts": ["A lone molecule's first product reacted further as DFT relaxed it, and the layer is of what it became. In a crowded layer that might not happen."]}}, "Si₃N₄": {"form": "a layer of C₂O₂F₃ from CF₃COOH, held by O–Si bonds, in place of some of the face's NH₂ (CF₃COOH + NH₂* → C₂O₂F₃* + NH₃)", "molecules_in_the_cell": 4, "molecules_per_nm2": 3.4, "height_Å": 3.2, "bonds_to_the_face": {"O–Si": {"for_each_molecule": 1.0, "mean_Å": 1.7}}, "hydrogen_bonds": {"the face's N–H to its O": {"for_each_molecule": 0.8, "mean_Å": 2.25}}, "share_of_the_face_hidden_from_above": 0.69, "widest_opening_from_above_Å": 2.9, "widest_opening_with_one_missing_Å": 5.1, "face's_protons_left_in_the_cell": {"N–H": 7}, "energy_of_adding_the_first_eV": {"r²SCAN+rVV10": -0.97, "rev-vdW-DF2": -0.9, "optB88-vdW": -1.02, "HSE06-D3(BJ)": -0.91, "ωB97M-V": -0.99, "spread": "0.12 eV (12%)"}, "loss_by_heat": {"equation": "C₂F₃O₂* + H* → CHF₃ + CO₂*", "doubts": ["Some of these results are doubtful; see the notes after them."], "top_eV": {"r²SCAN+rVV10": 2.97, "rev-vdW-DF2": 2.76, "optB88-vdW": 2.75, "HSE06-D3(BJ)": 3.11, "ωB97M-V": 3.15, "spread": "0.40 eV (13%)"}, "reaction_energy_with_the_by_product_in_the_gas_eV": {"r²SCAN+rVV10": 0.17, "rev-vdW-DF2": 0.04, "optB88-vdW": 0.15, "HSE06-D3(BJ)": 0.0, "ωB97M-V": 0.18, "spread": "0.18 eV (106%)"}, "vibrations": "calculated", "log10_rate_per_molecule_per_second": {"r²SCAN+rVV10": [-14.0, -7.8, -3.9], "rev-vdW-DF2": [-12.0, -6.3, -2.6], "optB88-vdW": [-11.9, -6.2, -2.6], "HSE06-D3(BJ)": [-15.3, -8.9, -4.7], "ωB97M-V": [-15.8, -9.2, -5.0], "spread": [3.9, 3.0, 2.4]}, "notes_on_the_results": {"doubts": ["The layer is crowded, in that its weakest molecule gains 0.5 eV less than a lone one in r²SCAN+rVV10. Any one molecule's loss can relieve that, so a fast loss may only thin the layer."]}}, "loss_by_H₂": {"equation": "C₂F₃O₂* + H₂ → CF₃COOH + H*", "doubts": ["Some of these results are doubtful; see the notes after them."], "top_eV": {"r²SCAN+rVV10": 1.89, "rev-vdW-DF2": 1.8, "optB88-vdW": 1.85, "HSE06-D3(BJ)": 1.88, "ωB97M-V": 2.1, "spread": "0.30 eV (16%)"}, "reaction_energy_with_the_by_product_in_the_gas_eV": {"r²SCAN+rVV10": 1.17, "rev-vdW-DF2": 0.99, "optB88-vdW": 1.16, "HSE06-D3(BJ)": 0.94, "ωB97M-V": 1.16, "spread": "0.23 eV (20%)"}, "vibrations": "calculated", "log10_rate_per_molecule_per_second": {"r²SCAN+rVV10": [-15.3, -11.2, -8.5], "rev-vdW-DF2": [-14.5, -10.5, -8.0], "optB88-vdW": [-15.0, -10.9, -8.3], "HSE06-D3(BJ)": [-15.2, -11.1, -8.4], "ωB97M-V": [-17.4, -12.8, -9.8], "spread": [2.9, 2.3, 1.8]}, "notes_on_the_results": {"doubts": ["The layer is crowded, in that its weakest molecule gains 0.5 eV less than a lone one in r²SCAN+rVV10. Any one molecule's loss can relieve that, so a fast loss may only thin the layer."]}}}}, "precursor_on_a_full_layer": {"Mo(110)": {"note": "These take the layer as given, though r²SCAN+rVV10 doesn't show it to stay at 550 °C.", "cell": "1.54 nm², with 130 atoms in the slab and its layer, 2×2 k-points and a cutoff of 570 eV", "whole_molecule": {"held_by": "bonding of its O to the face's Mo, bonding of its Mo to an inhibitor's O and bonding of its Mo to the face's Mo", "shortest_distances_Å": {"its O to the face's Mo": 2.03, "its Mo to an inhibitor's O": 2.06}, "height_of_its_Mo_above_the_undisturbed_layer's_highest_heavy_atom_Å": -0.9, "bader_charge_of_the_bound_molecule_e": -0.43, "binding_energy_eV": {"r²SCAN+rVV10": -1.93, "rev-vdW-DF2": -1.44, "optB88-vdW": -1.61, "spread": "0.49 eV (25%)"}, "vibrations": "estimated", "desorption": {"log10_prefactor_per_second_at_400_C": 18.2, "log10_rate_constant_per_second": {"r²SCAN+rVV10": [0.6, 4.5, 7.0], "rev-vdW-DF2": [5.4, 8.3, 10.0], "optB88-vdW": [3.7, 7.0, 9.0], "spread": [4.8, 3.8, 3.0]}}}, "fastest_reaction_by_r²SCAN+rVV10_at_400_C": {"equation": "MoO₂Cl₂ → MoOCl₂* + O*", "doubts": ["Some of these results are doubtful; see the notes after them."], "sort": "scission of its Mo–O bond", "lengths_at_its_top_Å": {"Mo–O, parting": 2.9}, "barrier_eV": {"r²SCAN+rVV10": 0.36, "rev-vdW-DF2": 0.33, "optB88-vdW": 0.31, "spread": "0.05 eV (14%)"}, "top_eV": {"r²SCAN+rVV10": -1.57, "rev-vdW-DF2": -1.11, "optB88-vdW": -1.3, "spread": "0.46 eV (29%)"}, "reaction_energy_eV": {"r²SCAN+rVV10": -1.69, "rev-vdW-DF2": -1.18, "optB88-vdW": -1.38, "spread": "0.51 eV (30%)"}, "vibrations": "estimated", "log10_prefactor_per_second_at_400_C": 13.2, "notes_on_the_results": {"doubts": ["By r²SCAN+rVV10 at 400 °C its product mostly falls back, so its rate rests on the assumed further step, and would be higher if that is quicker.", "The single point of the reaction's top lies 0.16 eV below the run that made its structure, so the two are probably in different electronic states."]}}, "log10_rate_of_the_fastest_reaction_per_site_per_second": {"r²SCAN+rVV10": [-2.4, -2.4, -4.4], "rev-vdW-DF2": [-3.7, -6.1, -7.5], "optB88-vdW": [-2.3, -4.5, -6.3], "spread": [1.4, 3.7, 3.1]}, "other_reactions": [{"equation": "MoO₂Cl₂ → MoO₂Cl* + Cl*", "doubts": ["Some of these results are doubtful; see the notes after them."], "r²SCAN+rVV10": {"reaction_energy_eV": -0.77}, "notes_on_the_results": {"doubts": ["No barrier was found.", "At 400 °C its product mostly falls back.", "That nothing hinders its way from the gas is the learned potential's finding alone."]}}, {"equation": "[O]* + MoO₂Cl₂ → Cl* + [O]MoO₂Cl*, where the inhibitor's group is in square brackets", "doubts": ["What leaves is a radical, with one unpaired electron.", "Some of these results are doubtful; see the notes after them."], "r²SCAN+rVV10": {"reaction_energy_eV": -0.68}, "notes_on_the_results": {"doubts": ["No barrier was found.", "At 400 °C its product mostly falls back.", "That nothing hinders its way from the gas is the learned potential's finding alone.", "The surface without what leaves was built afresh from the undisturbed layer, which gave a lower form than the search's own. No path to that form was searched."]}}]}, "Si₃N₄": {"cell": "1.16 nm², with 121 atoms in the slab and its layer, 1×1 k-points and a cutoff of 570 eV", "whole_molecule": {"held_by": "bonding of its Mo to the face's N and hydrogen bonding of its O to the face's H", "shortest_distances_Å": {"its O to the face's H": 2.02, "its Mo to the face's N": 2.36}, "height_of_its_Mo_above_the_undisturbed_layer's_highest_heavy_atom_Å": -2.1, "bader_charge_of_the_bound_molecule_e": -0.12, "binding_energy_eV": {"r²SCAN+rVV10": -0.83, "rev-vdW-DF2": -0.54, "optB88-vdW": -0.83, "HSE06-D3(BJ)": -0.84, "ωB97M-V": -0.82, "spread": "0.30 eV (36%)"}, "vibrations": "estimated", "desorption": {"log10_prefactor_per_second_at_400_C": 17.7, "log10_rate_constant_per_second": {"r²SCAN+rVV10": [9.9, 11.7, 12.7], "rev-vdW-DF2": [12.7, "at once", "at once"], "optB88-vdW": [9.9, 11.7, 12.8], "HSE06-D3(BJ)": [9.8, 11.6, 12.7], "ωB97M-V": [10.0, 11.7, 12.8], "spread": [2.9, null, null]}}}, "fastest_reaction_by_r²SCAN+rVV10_at_400_C": {"equation": "N–H* + MoO₂Cl₂ → N–MoO₂Cl* + HCl", "sort": "exchange of its Cl with the face's N–H", "lengths_at_its_top_Å": {"N–H, parting": 1.6, "Mo–Cl, parting": 2.91, "Mo–N, forming": 2.02}, "barrier_eV": {"r²SCAN+rVV10": 1.37, "rev-vdW-DF2": 1.3, "optB88-vdW": 1.33, "HSE06-D3(BJ)": 1.42, "ωB97M-V": 1.42, "spread": "0.12 eV (9%)"}, "top_eV": {"r²SCAN+rVV10": 0.54, "rev-vdW-DF2": 0.76, "optB88-vdW": 0.51, "HSE06-D3(BJ)": 0.59, "ωB97M-V": 0.6, "spread": "0.25 eV (46%)"}, "reaction_energy_with_the_by_product_in_the_gas_eV": {"r²SCAN+rVV10": 0.14, "rev-vdW-DF2": 0.3, "optB88-vdW": 0.1, "HSE06-D3(BJ)": 0.02, "ωB97M-V": 0.09, "spread": "0.28 eV (200%)"}, "desorption_barrier_of_the_by_product_eV": "The products lie under 0.1 eV higher apart than where the path ended, which may be a strained state.", "vibrations": "calculated and estimated", "log10_prefactor_per_second_at_400_C": 13.2}, "log10_rate_of_the_fastest_reaction_per_site_per_second": {"r²SCAN+rVV10": [-5.7, -4.6, -3.8], "rev-vdW-DF2": [-7.8, -6.2, -5.1], "optB88-vdW": [-5.3, -4.3, -3.6], "HSE06-D3(BJ)": [-6.1, -4.9, -4.1], "ωB97M-V": [-6.3, -5.0, -4.2], "spread": [2.5, 1.9, 1.5]}, "other_reactions": [{"equation": "[C₂F₃O₂]* + MoO₂Cl₂ → Cl* + [C₂F₃O₂]MoO₂Cl, where the inhibitor's group is in square brackets", "r²SCAN+rVV10": {"top_eV": 1.3, "reaction_energy_with_the_by_product_in_the_gas_eV": 0.77}}]}}, "precursor_on_a_layer_with_one_molecule_missing": {"Mo(110)": {"note": "These take the layer as given, though r²SCAN+rVV10 doesn't show it to stay at 550 °C.", "cell": "1.54 nm², with 123 atoms in the slab and its layer, 2×2 k-points and a cutoff of 570 eV", "not_searched": ["No further reaction was searched, since in the learned potential the precursor reacts freely with the face itself."], "whole_molecule": {"held_by": "bonding of its Mo to the face's Mo and bonding of its O to the face's Mo", "shortest_distances_Å": {"its O to the face's Mo": 2.08, "its Mo to the face's Mo": 2.66}, "height_of_its_Mo_above_the_undisturbed_layer's_highest_heavy_atom_Å": -1.5, "bader_charge_of_the_bound_molecule_e": -1.18, "binding_energy_eV": {"r²SCAN+rVV10": -2.31, "rev-vdW-DF2": -1.87, "optB88-vdW": -1.96, "spread": "0.44 eV (19%)"}, "vibrations": "estimated", "desorption": {"log10_prefactor_per_second_at_400_C": 18.2, "log10_rate_constant_per_second": {"r²SCAN+rVV10": [-3.0, 1.8, 4.7], "rev-vdW-DF2": [1.2, 5.0, 7.4], "optB88-vdW": [0.3, 4.4, 6.8], "spread": [4.2, 3.2, 2.7]}}}, "fastest_reaction_by_r²SCAN+rVV10_at_400_C": {"equation": "MoO₂Cl₂ → MoO₂Cl* + Cl*", "doubts": ["Some of these results are doubtful; see the notes after them."], "sort": "scission of its Mo–Cl bond", "reaction_energy_eV": {"r²SCAN+rVV10": -2.02, "rev-vdW-DF2": -1.34, "optB88-vdW": -1.48, "spread": "0.68 eV (34%)"}, "vibrations": "from the clean face and estimated", "notes_on_the_results": {"doubts": ["Its energy rises all the way to its products, with no transition state. By r²SCAN+rVV10 at 400 °C its product mostly falls back, so its rate rests on the assumed further step, and would be higher if that is quicker, as when its parts move apart on the metal or one of them desorbs."]}}, "log10_rate_of_the_fastest_reaction_per_site_per_second": {"r²SCAN+rVV10": [-2.7, -2.1, -2.5], "rev-vdW-DF2": [-5.1, -4.9, -6.5], "optB88-vdW": [-4.6, -4.0, -5.6], "spread": [2.4, 2.8, 4.0]}}, "Si₃N₄": {"cell": "1.16 nm², with 117 atoms in the slab and its layer, 1×1 k-points and a cutoff of 570 eV", "whole_molecule": {"held_by": "bonding of its Mo to the face's N and hydrogen bonding of its O to the face's H", "shortest_distances_Å": {"its O to the face's H": 2.11, "its Mo to the face's N": 2.4}, "height_of_its_Mo_above_the_undisturbed_layer's_highest_heavy_atom_Å": -2.0, "bader_charge_of_the_bound_molecule_e": -0.13, "binding_energy_eV": {"r²SCAN+rVV10": -0.98, "rev-vdW-DF2": -0.78, "optB88-vdW": -1.01, "HSE06-D3(BJ)": -1.03, "ωB97M-V": -0.97, "spread": "0.25 eV (26%)"}, "vibrations": "estimated", "desorption": {"log10_prefactor_per_second_at_400_C": 17.9, "log10_rate_constant_per_second": {"r²SCAN+rVV10": [8.5, 10.6, 11.9], "rev-vdW-DF2": [10.5, 12.1, 13.2], "optB88-vdW": [8.2, 10.4, 11.8], "HSE06-D3(BJ)": [8.1, 10.3, 11.7], "ωB97M-V": [8.6, 10.7, 12.0], "spread": [2.4, 1.8, 1.5]}}}, "fastest_reaction_by_r²SCAN+rVV10_at_400_C": {"equation": "N–H* + MoO₂Cl₂ → N–MoO₂Cl* + HCl", "sort": "exchange of its Cl with the face's N–H", "lengths_at_its_top_Å": {"N–H, parting": 1.52, "Mo–Cl, parting": 3.46, "Mo–N, forming": 2.03}, "barrier_eV": {"r²SCAN+rVV10": 1.14, "rev-vdW-DF2": 1.11, "optB88-vdW": 1.13, "HSE06-D3(BJ)": 1.02, "ωB97M-V": 1.16, "spread": "0.14 eV (12%)"}, "top_eV": {"r²SCAN+rVV10": 0.16, "rev-vdW-DF2": 0.33, "optB88-vdW": 0.12, "HSE06-D3(BJ)": 0.0, "ωB97M-V": 0.19, "spread": "0.33 eV (206%)"}, "reaction_energy_with_the_by_product_in_the_gas_eV": {"r²SCAN+rVV10": 0.24, "rev-vdW-DF2": 0.33, "optB88-vdW": 0.2, "HSE06-D3(BJ)": 0.06, "ωB97M-V": 0.12, "spread": "0.27 eV (112%)"}, "desorption_barrier_of_the_by_product_eV": "The products lie under 0.1 eV higher apart than where the path ended, which may be a strained state.", "vibrations": "calculated and estimated", "log10_prefactor_per_second_at_400_C": 13.2}, "log10_rate_of_the_fastest_reaction_per_site_per_second": {"r²SCAN+rVV10": [-2.1, -1.8, -1.6], "rev-vdW-DF2": [-3.7, -3.1, -2.6], "optB88-vdW": [-1.7, -1.5, -1.4], "HSE06-D3(BJ)": [-0.5, -0.6, -0.6], "ωB97M-V": [-2.4, -2.0, -1.8], "spread": [3.2, 2.5, 2.0]}, "other_reactions": [{"equation": "[C₂F₃O₂]* + MoO₂Cl₂ → Cl* + [C₂F₃O₂]MoO₂Cl, where the inhibitor's group is in square brackets", "r²SCAN+rVV10": {"top_eV": 1.01, "reaction_energy_with_the_by_product_in_the_gas_eV": 0.64}}]}}, "comparison": {"about": "These are calculated steps on ideal slabs, and no forecast of whether or where a film grows, even where the methods agree. A rule that we built on such steps called 22 of 50 published cases of selective deposition rightly (44%), where always saying “no selectivity” gets 25. What follows comes from the same states as the rates above. The precursor's uptake is how often an empty site gains it for at least a second. Where the bound molecule stays that long, every collision is assumed to count, less any that a calculated saddle before that state turns back. Otherwise it's the collisions times the chance of its likeliest reaction that leaves its central atom there. It has a range where a product can fall back or carry that atom off, or where the whole molecule, if it ignored its neighbours, would fill most sites but leaves within a second, as the further step that uses that state up takes a second or no time. Where r²SCAN+rVV10 has a by-product leave within that second, its calculated exit is the further step, and gives no range. By our own criterion the inhibitor stays where a lone molecule takes the layer's form within 100 s at 100 Pa, and then can't return to the gas within a second. A form that loses an H to a metal, or an acidic one to a bare metallic nitride's N or a metal's adsorbed O (whose hop to the metal is assumed), stays instead unless it's over 0.2 eV uphill in free energy, with that H adsorbed or gone as H₂ at 0.1 Pa, and always where we lack the H's energy. The layer is then taken to be complete, unless heat removes one of its molecules, or takes one over the top of a scission on a metal (other than a β hydrogen's), within a second, which may only thin it, and the precursor then has no rate. Nor has it where a form that wouldn't last crosses such a top, or loses one of two fragments other than H, sooner than it returns to the gas. Otherwise, where no form stays the surface is taken to be clean, though a few molecules may still break there, and where only another form does, whose layer wasn't calculated, the precursor has no rate. A layer is full by our own cut-off on what a further molecule gains, and a missing molecule's site is as it was before the inhibitor came. Further bonds, cross-links and reactions of a molecule's leftover ligands are left out, and only a few sorts of loss were searched. A form that has given off a by-product is assumed not to return, though on a hydroxylated oxide it might, by taking a neighbouring OH's proton.", "the_inhibitor's_fate": {"Mo(110)": {"note": "These leave out a possible way of decomposing, which wasn't searched.", "r²SCAN+rVV10": ["stays as fragments", "stays as fragments", "thins or decomposes"], "rev-vdW-DF2": ["stays as fragments", "stays as fragments", "thins or decomposes"], "optB88-vdW": ["stays as fragments", "stays as fragments", "thins or decomposes"]}, "Si₃N₄": {"r²SCAN+rVV10": ["stays", "stays", "stays"], "rev-vdW-DF2": ["stays", "stays", "stays"], "optB88-vdW": ["stays", "stays", "stays"], "HSE06-D3(BJ)": ["stays", "stays", "stays"], "ωB97M-V": ["stays", "stays", "stays"]}}, "at_400_C": {"the inhibitor": "By r²SCAN+rVV10, on Mo(110) the inhibitor stays as fragments, and on Si₃N₄ it stays. On Mo(110) heat breaks up a better-held molecule of the layer in very roughly 10^1 s (C₂F₃O* → CF₃* + CO*, +1.4 eV), though its fragments lie so high, where its path ended, that they would nearly always rejoin. What that leaves can differ from the calculated gap. On Mo(110) the layer is of what a lone molecule went on to become (CF₃COOH → C₂OF₃* + O* + ½ H₂) after scission of its O–H bond, which might not happen in a crowd. On Mo(110) one more molecule would still lower the free energy, by about 0.5 eV, so a real layer may be denser, and may block better. On Mo(110) the layer may decompose far sooner than calculated, by a scission that wasn't searched. On Mo(110) no rate is given for the layer's loss by H₂. On Si₃N₄ one more molecule would still lower the free energy, by about 0.4 eV, so a real layer may be denser, and may block better. The film's own surface is like Mo(110), so in this model further doses of the inhibitor would fare on the film as they do there."}}, "run_times": {"about": "Measured hours of all the calculations that this pair draws on, most of which other records share. A card is a GPU.", "programs": ["dft", "dft", "PET-MAD-S 1.6.0", "simple-dftd3 1.7"], "r²SCAN+rVV10": {"core_hours": 1392.2}, "rev-vdW-DF2": {"core_hours": 216.75}, "optB88-vdW": {"core_hours": 165.39}, "HSE06-D3(BJ)": {"core_hours": 12.39, "card_hours": 0.17}, "ωB97M-V": {"core_hours": 65.24, "card_hours": 0.3}, "searches, and other runs": {"core_hours": 509.92, "card_hours": 0.24}}}